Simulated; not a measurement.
{"material": "amorphous SiO₂/largely crystalline HfO₂ with an oxide layer of 75% W and 25% Nb", "family": "dipole layers between amorphous silica and largely crystalline hafnia", "design": {"dopant": "W", "codopant": "Nb", "share": 25}, "added_cations_1e14_per_cm2": {"Nb": 1.81, "W": 5.44}, "method": "Learned potentials made this structure. NEP89 quenched the two films, and PET-MAD relaxed them, and then, with every mass set to 25 u, melted the middle of the stack at 5000 K, held it at 3200 K for 4.5 ps, cooled it to 1400 K in 9 ps and then to 100 K, and relaxed it. r²SCAN at 500 eV (PAW, Γ point, dipole correction) then relaxed it for up to 12 steps, towards 0.12 eV/Å. Atoms tagged 0 stayed where the potentials put them, and those tagged 2 moved as one body. The undoped stacks' and crystalline oxides' values were calculated beforehand in the DFT code, with the same PAW files. A threshold shift is the vacuum step of a blank, which is the same stack with a layer of HfO₂, less this stack's.", "check_against_measurements": "This method missed its check: for six elements, differences between mean shifts were 0.32 V off, where 0.25 was allowed and predicting no change gives 0.44. That supports a large change's direction, and not its size. The other quantities are unchecked. No measured shift was compared for Nb. No measured shift was compared for W.", "limits": "There is no silicon channel, gate metal or fixed charge, and the layer was put at the interface by hand. The potentials have no explicit long-range electrostatics. PET-MAD's energies favour large dipoles more than r²SCAN's do, so it probably exaggerates differences between layers. The slab's free faces can set its gap. The melt's height is fixed by an assumed volume for each oxide, which the added thickness mostly repeats.", "note": "This is one small glass. Its step scatters from glass to glass by 0.6 to 1.2 V, depending on the layer, so only the mean of many is a prediction. A state's shares are as the DFT code divides it among the atoms, and another division would give other shares.", "zero_of_the_shifts": "The blank only adds HfO₂ to HfO₂, which should shift nothing, yet its vacuum step lies 0.26 ± 0.05 V from that of the stack with no layer, for an unknown cause. So the zero of these shifts is unsure by about that much, and those from the blank were mostly more negative than the measured ones. This layer's mean shift is negative from the blank and positive from the stack with no layer, so the calculation doesn't show which way it moves a threshold.", "threshold_shift_of_all_cells_V": {"mean": -0.154, "standard_error": 0.077, "cells": 127, "mean_from_the_stack_with_no_layer": 0.11}, "r2SCAN": {"vacuum_step_hafnia_less_silica_eV": -2.119, "slab_gap_eV": 2.413, "highest_filled_state_shares": {"O": 0.97, "Si": 0.0, "Hf": 0.0, "Nb": 0.0, "W": 0.03}, "lowest_empty_state_shares": {"O": 0.38, "Si": 0.01, "Hf": 0.01, "Nb": 0.0, "W": 0.6}, "threshold_shift_V": 0.278, "largest_force_left_eV_per_angstrom": 0.113, "dopants": {"Nb": {"effective_coordination_number": 4.23, "oxygen_bond_angstrom": 1.894, "share_of_its_oxygens_on_Si": 0.67, "share_of_its_oxygens_on_Hf": 0.22}, "W": {"effective_coordination_number": 4.35, "oxygen_bond_angstrom": 1.825, "share_of_its_oxygens_on_Si": 0.17, "share_of_its_oxygens_on_Hf": 0.42}}, "Si_O_Si_bridges": 43, "oxygens_on_one_Si": 10, "O_O_bonds": 0}, "structure_from_the_learned_potentials": {"cell_angstrom": [10.5, 10.5, 31.0], "elements": "O Si O Si O O Si Si O Si O Si O O O O Si O O O O Si Si O O O Si O O O O O Si O O O O Si O O O O Si O O Si Si Si O O O Si O O Si O O O O O O Si Si O O O O O Si Si Si Si O Hf O O Hf O O O Hf Hf O O O Hf O Hf O Hf O O Hf O O O O Hf O O O O O Hf Hf O O Hf Hf O O Hf Hf O Hf O O Hf O O O O O O O O Hf O Hf O Hf O O O O O O Hf O O O Hf Hf Hf O Nb O O W O W O O W O O O O W O O O O Nb O W O O O O O W O O O", "tags": "0011100001111100010101111001100101010111011010111111001101100000000000111122222221121211112122221211111121212222222221211112222111221212111121111111111111111111111111111111111", "positions_angstrom": [[10.264, 2.8, 5.626], [2.263, 7.018, 7.17], [2.19, 4.323, 12.678], [5.234, 10.176, 14.246], [3.698, 7.017, 11.191], [3.798, 2.827, 8.415], [10.419, 5.594, 7.665], [8.931, 3.667, 6.134], [3.517, 6.931, 6.167], [3.798, 4.05, 12.586], [4.676, 8.956, 13.317], [4.133, 2.495, 10.015], [4.235, 2.546, 13.038], [5.466, 1.548, 10.206], [2.628, 7.058, 8.75], [5.298, 7.05, 7.991], [6.586, 6.3, 8.583], [4.192, 9.544, 10.466], [7.691, 7.498, 8.648], [8.74, 6.569, 10.794], [1.378, 5.684, 6.987], [8.75, 3.409, 11.633], [3.171, 1.81, 14.005], [7.526, 4.454, 11.869], [8.931, 2.763, 10.13], [4.754, 1.205, 6.473], [3.985, 2.627, 6.81], [6.514, 9.477, 10.93], [1.079, 2.903, 10.847], [5.816, 10.239, 8.444], [1.142, 0.468, 6.256], [8.315, 7.719, 14.681], [9.658, 3.0, 8.696], [1.904, 1.44, 13.048], [2.437, 2.69, 6.262], [0.644, 0.293, 11.092], [10.167, 6.987, 8.442], [7.317, 5.945, 11.303], [4.162, 3.879, 10.95], [3.92, 0.536, 14.643], [7.506, 3.908, 5.348], [1.437, 8.295, 10.744], [5.518, 10.414, 10.02], [3.308, 9.922, 7.566], [7.722, 1.718, 15.063], [5.055, 7.336, 6.403], [0.561, 9.505, 10.127], [9.052, 7.529, 9.511], [6.328, 5.712, 10.031], [6.319, 0.497, 13.35], [9.525, 8.982, 10.01], [1.038, 4.37, 11.545], [1.452, 8.335, 6.662], [1.031, 9.946, 8.662], [2.306, 6.997, 10.33], [3.023, 1.444, 10.567], [5.306, 8.948, 6.18], [1.423, 5.668, 10.659], [4.674, 9.526, 18.194], [5.923, 6.235, 5.538], [10.247, 4.506, 8.848], [1.723, 9.815, 7.24], [6.281, 4.722, 6.109], [6.855, 5.044, 7.598], [4.933, 3.802, 6.181], [8.547, 2.899, 7.517], [9.44, 5.187, 6.444], [0.447, 2.175, 8.11], [0.943, 2.064, 6.541], [4.836, 10.209, 7.138], [1.66, 1.495, 11.418], [7.823, 1.061, 13.574], [0.593, 4.467, 18.104], [0.856, 9.08, 20.07], [0.634, 6.346, 25.589], [0.628, 8.788, 25.65], [9.383, 2.4, 25.227], [2.379, 6.396, 23.63], [4.129, 6.345, 25.587], [2.38, 1.148, 23.646], [2.379, 7.642, 25.219], [3.87, 3.887, 19.774], [6.894, 5.642, 19.716], [9.38, 9.12, 23.837], [5.803, 0.306, 20.168], [5.882, 2.4, 25.228], [4.04, 0.045, 21.989], [5.879, 1.702, 21.528], [2.222, 5.104, 20.05], [2.233, 6.422, 21.525], [5.877, 6.4, 23.629], [4.032, 2.636, 21.565], [0.633, 4.983, 24.112], [2.38, 3.866, 23.83], [7.631, 8.788, 25.652], [0.631, 3.545, 25.646], [7.578, 0.056, 22.046], [9.38, 7.644, 25.22], [0.573, 2.426, 21.683], [7.946, 7.596, 21.277], [7.57, 5.144, 22.081], [2.764, 8.098, 20.64], [9.355, 4.728, 20.077], [9.315, 6.173, 21.541], [4.13, 10.235, 24.128], [9.922, 1.841, 19.467], [9.383, 6.396, 23.633], [0.667, 3.742, 20.118], [7.632, 10.236, 24.13], [5.882, 3.871, 23.833], [7.632, 1.103, 25.605], [2.381, 2.398, 25.228], [0.63, 10.235, 24.129], [9.384, 3.866, 23.828], [7.634, 4.982, 24.109], [0.634, 1.101, 25.605], [4.129, 8.786, 25.648], [9.492, 1.084, 21.489], [4.132, 1.1, 25.604], [8.909, 10.353, 13.616], [4.191, 5.489, 21.822], [2.365, 5.613, 16.136], [0.203, 9.954, 18.283], [5.882, 9.124, 23.84], [7.634, 3.545, 25.643], [5.881, 1.152, 23.646], [5.88, 7.642, 25.219], [5.599, 8.231, 20.79], [7.406, 9.37, 20.451], [5.017, 5.969, 16.43], [4.13, 4.982, 24.111], [2.38, 9.121, 23.837], [7.848, 2.387, 21.116], [9.382, 1.147, 23.647], [1.057, 7.376, 18.52], [7.629, 6.348, 25.583], [0.786, 10.388, 21.962], [2.374, 1.336, 21.488], [0.624, 5.073, 21.989], [9.427, 9.788, 20.486], [4.13, 3.543, 25.644], [7.694, 3.683, 19.474], [4.14, 9.524, 20.139], [6.041, 6.38, 21.426], [10.319, 1.522, 16.618], [6.227, 10.13, 17.343], [2.331, 2.599, 19.724], [8.253, 4.261, 15.392], [9.536, 0.743, 17.907], [0.376, 8.755, 15.159], [7.27, 3.131, 16.172], [2.352, 10.499, 19.918], [0.376, 7.464, 21.231], [5.928, 6.159, 18.009], [5.569, 3.539, 15.613], [5.933, 9.532, 15.54], [6.673, 7.756, 17.965], [4.217, 4.934, 13.923], [9.208, 9.135, 15.011], [2.9, 2.931, 15.195], [6.461, 6.999, 12.178], [5.963, 1.349, 17.109], [3.838, 3.892, 17.588], [5.091, 8.263, 11.661], [8.166, 2.527, 17.794], [0.932, 6.036, 17.318], [8.532, 10.031, 16.501], [10.023, 6.346, 16.427], [4.526, 6.005, 19.134], [10.024, 4.315, 12.116], [5.782, 3.186, 19.924], [3.856, 4.433, 15.836], [8.374, 2.133, 12.537], [6.887, 4.57, 17.621], [7.765, 10.343, 18.662]]}, "structure_after_r2SCAN": {"cell_angstrom": [10.5, 10.5, 31.0], "elements": "O Si O Si O O Si Si O Si O Si O O O O Si O O O O Si Si O O O Si O O O O O Si O O O O Si O O O O Si O O Si Si Si O O O Si O O Si O O O O O O Si Si O O O O O Si Si Si Si O Hf O O Hf O O O Hf Hf O O O Hf O Hf O Hf O O Hf O O O O Hf O O O O O Hf Hf O O Hf Hf O O Hf Hf O Hf O O Hf O O O O O O O O Hf O Hf O Hf O O O O O O Hf O O O Hf Hf Hf O Nb O O W O W O O W O O O O W O O O O Nb O W O O O O O W O O O", "tags": "0011100001111100010101111001100101010111011010111111001101100000000000111122222221121211112122221211111121212222222221211112222111221212111121111111111111111111111111111111111", "positions_angstrom": [[10.264, 2.8, 5.626], [2.263, 7.018, 7.17], [2.311, 4.326, 12.695], [5.352, 10.131, 14.13], [3.708, 6.973, 11.177], [3.798, 2.827, 8.415], [10.419, 5.594, 7.665], [8.931, 3.667, 6.134], [3.517, 6.931, 6.167], [3.902, 3.989, 12.518], [4.725, 8.897, 13.284], [4.162, 2.455, 9.99], [4.295, 2.459, 12.93], [5.49, 1.513, 10.211], [2.628, 7.058, 8.75], [5.298, 7.05, 7.991], [6.586, 6.3, 8.583], [4.209, 9.506, 10.469], [7.691, 7.498, 8.648], [8.765, 6.56, 10.785], [1.378, 5.684, 6.987], [8.821, 3.404, 11.641], [3.303, 1.738, 13.97], [7.581, 4.43, 11.861], [8.973, 2.762, 10.138], [4.754, 1.205, 6.473], [3.985, 2.627, 6.81], [6.535, 9.416, 10.894], [1.141, 2.882, 10.917], [5.816, 10.239, 8.444], [1.142, 0.468, 6.256], [8.534, 7.398, 14.431], [9.658, 3.0, 8.696], [1.99, 1.391, 13.073], [2.437, 2.69, 6.262], [0.683, 0.268, 11.113], [10.167, 6.987, 8.442], [7.357, 5.928, 11.311], [4.218, 3.852, 10.894], [4.061, 0.475, 14.624], [7.506, 3.908, 5.348], [1.437, 8.27, 10.74], [5.529, 10.378, 10.019], [3.308, 9.922, 7.566], [7.918, 1.403, 14.917], [5.055, 7.336, 6.403], [0.574, 9.492, 10.128], [9.057, 7.533, 9.506], [6.351, 5.724, 10.042], [6.314, 0.53, 13.168], [9.533, 8.982, 10.013], [1.111, 4.356, 11.597], [1.452, 8.335, 6.662], [1.031, 9.946, 8.662], [2.311, 6.976, 10.327], [3.047, 1.405, 10.543], [5.306, 8.948, 6.18], [1.454, 5.637, 10.674], [5.152, 9.194, 17.887], [5.923, 6.235, 5.538], [10.247, 4.506, 8.848], [1.723, 9.815, 7.24], [6.281, 4.722, 6.109], [6.855, 5.044, 7.598], [4.933, 3.802, 6.181], [8.547, 2.899, 7.517], [9.44, 5.187, 6.444], [0.447, 2.175, 8.11], [0.943, 2.064, 6.541], [4.836, 10.209, 7.138], [1.714, 1.456, 11.438], [7.878, 0.895, 13.357], [1.02, 4.14, 17.755], [1.35, 8.756, 19.724], [1.133, 5.983, 25.235], [1.128, 8.425, 25.297], [9.882, 2.037, 24.874], [2.878, 6.032, 23.276], [4.628, 5.982, 25.233], [2.88, 0.785, 23.292], [2.879, 7.278, 24.865], [4.404, 3.648, 19.626], [7.596, 5.435, 19.415], [9.879, 8.757, 23.483], [6.29, 0.0, 19.802], [6.382, 2.037, 24.874], [4.532, -0.322, 21.654], [6.428, 1.366, 21.193], [2.705, 4.847, 19.658], [2.685, 6.108, 21.183], [6.376, 6.036, 23.276], [4.571, 2.266, 21.302], [1.132, 4.62, 23.758], [2.88, 3.503, 23.477], [8.13, 8.425, 25.298], [1.13, 3.182, 25.293], [8.071, -0.291, 21.673], [9.879, 7.281, 24.867], [1.07, 2.081, 21.336], [8.438, 7.303, 21.0], [8.061, 4.8, 21.731], [3.248, 7.757, 20.271], [9.899, 4.386, 19.774], [9.793, 5.862, 21.195], [4.63, 9.872, 23.774], [10.481, 1.506, 19.105], [9.882, 6.033, 23.28], [1.196, 3.408, 19.763], [8.131, 9.873, 23.777], [6.381, 3.508, 23.479], [8.131, 0.74, 25.251], [2.88, 2.035, 24.875], [1.13, 9.872, 23.775], [9.884, 3.503, 23.475], [8.133, 4.619, 23.756], [1.133, 0.738, 25.251], [4.628, 8.423, 25.295], [10.0, 0.742, 21.124], [4.631, 0.737, 25.25], [8.808, 10.081, 13.238], [4.659, 5.078, 21.482], [2.917, 5.547, 16.025], [0.768, 9.652, 17.876], [6.381, 8.761, 23.487], [8.133, 3.182, 25.289], [6.38, 0.789, 23.292], [6.379, 7.279, 24.865], [6.095, 7.952, 20.561], [7.898, 9.02, 20.064], [5.529, 5.867, 16.306], [4.63, 4.619, 23.758], [2.879, 8.758, 23.484], [8.392, 2.054, 20.774], [9.881, 0.784, 23.294], [1.394, 7.077, 18.289], [8.128, 5.985, 25.229], [1.276, 10.042, 21.618], [2.884, 1.004, 21.16], [1.129, 4.736, 21.641], [9.926, 9.449, 20.091], [4.629, 3.18, 25.291], [8.218, 3.429, 19.19], [4.625, 9.184, 19.826], [6.521, 6.059, 21.062], [10.702, 1.206, 16.23], [6.648, 10.03, 17.126], [2.898, 2.319, 19.472], [8.772, 3.91, 15.057], [10.045, 0.398, 17.573], [0.544, 8.601, 14.45], [7.736, 2.922, 15.942], [2.846, 10.185, 19.584], [0.869, 7.158, 20.945], [6.541, 5.999, 17.803], [6.009, 3.422, 15.395], [6.258, 9.52, 15.312], [7.317, 7.597, 17.873], [4.507, 4.821, 13.807], [9.365, 8.884, 14.582], [3.211, 2.871, 15.188], [6.499, 6.96, 12.205], [6.274, 1.232, 17.028], [4.373, 3.76, 17.459], [5.122, 8.195, 11.622], [8.648, 2.307, 17.502], [1.379, 5.753, 17.058], [8.94, 9.71, 16.205], [10.575, 6.097, 16.032], [5.237, 5.798, 19.063], [10.087, 4.305, 12.151], [6.325, 2.997, 19.727], [4.342, 4.281, 15.706], [8.476, 2.087, 12.502], [7.442, 4.401, 17.331], [8.271, 10.212, 18.361]]}, "run_times": ["melt and quench of 2 cells with the learned potential PET-MAD, 64 runs (175 atoms): 2,221 to 6,387 s each on 4 vCPUs (AMD EPYC, Intel Xeon).", "r²SCAN relaxation, 128 runs (175 atoms): 112 to 1,471 s each on 16 vCPUs (AMD EPYC, Intel Xeon).", "HSE06 single point, 4 runs (175 atoms): 628 to 1,194 s each on 16 vCPUs (AMD EPYC, Intel Xeon)."]}